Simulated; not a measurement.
{"formula": "CaAs", "space_group": "P-62m", "property": "surface energy and work function", "of": {"face": "(0 0 0 1)", "terminations": ["half a plane of As, with As at 0.42 Å beneath it as cut", "half a plane of As, with 3 Ca at 1.28 Å beneath it as cut"]}, "method": {"name": "r²SCAN+rVV10 on a slab", "program": "dft", "known_error": "In our r²SCAN tests, work functions were 0.2 eV too low on average and up to 0.7 (37 faces of 16 crystals), and five elements' mean surface energies within 21% of measurement; compounds' are untested."}, "notes": ["The surface stress is rough: in our test on one face of a metal, it went from 0.8 to 1.9 N/m with the mesh and the thickness.", "The cut leaves half of one plane on each side, and a face that ends in a whole plane can have very different values.", "The cut breaks 16.9 Ca–As (2.97 to 3.04 Å) and 1.9 As–As (2.56 Å) bonds per nm², for the two new faces together.", "The slab's two sides differ, so its energy and stress are their means, and any pair of numbers is in the order of the terminations.", "The slab is bare and stoichiometric. A learned potential (PET-OMat) chose its cut and starting positions, from which r²SCAN+rVV10 relaxed it, with its middle held. A reconstruction may have been missed, and no other thickness was tried."], "caution": "Some of these results are doubtful; see the notes after them.", "values": {"mean_surface_energy_J_per_m2": 1.05, "work_function_eV": null, "mean_tensile_surface_stress_averaged_over_directions_N_per_m": 0.0, "outer_atoms_move_out_from_slab_middle_A": [{"As": -1.01}, {"As": -0.12}]}, "structure": {"cell": {"a": 7.831, "c": 5.884}, "sites": [["Ca", "3f", 0.3156, 0, 0], ["Ca", "3g", 0.6496, 0, 0.5], ["As", "2e", 0, 0, 0.2879], ["As", "4h", "1/3", "2/3", 0.2171]], "relaxed_in": "r²SCAN+rVV10", "starting_structure": "a measured one from the Crystallography Open Database", "slab": {"atoms": 48, "thickness_A": 11.8, "surface_cell": {"a": 7.83, "b": 13.56, "gamma": 90.0}}}, "ground_state": {"method": "r²SCAN+rVV10", "program": "dft", "energy_above_hull_meV_per_atom": 0, "magnetic_order": "none"}, "notes_on_the_results": {"notes": ["The crystal has next to no gap, but the slab has one of 0.59 eV, and its Fermi level is taken at the middle of that. So its levels are unreliable, and aren't given as values.", "Relaxing forms new As–As bonds of 2.44 Å in place of severed ones.", "It moves As atoms by up to 1.4 Å, so the values are of a face that has rearranged, and may no longer end as it was cut.", "Another cut of this face gives 1.07 J/m², as the mean of its two sides.", "The remaining notes are on the crystal's structure and ground state.", "Learned potentials relaxed some other structures of this formula and put them higher, and DFT didn't calculate them, so one may still be lower.", "In r²SCAN+rVV10, a gap as narrow as this crystal's is often half the real one, or less."]}, "run_times": {"this_property": ["The learned potential PET-OMat, first guess at the structure, which DFT may not use (12 atoms): 9 s on 4 vCPUs (Intel Xeon).", "The learned potential PET-OMat, screening and relaxations of candidate slabs, 3 runs (at most 128 atoms): from 36 s (1 face) to 3.8 min (13 faces) on 16 vCPUs, summing to 6.5 min.", "r²SCAN+rVV10 relaxation in a fixed cell, 4 runs (cell with vacuum): from 25 s (24 atoms, 25 k-points, 5 steps) to 99 s (48 atoms, 15 k-points, 6 steps) on 16 vCPUs (AMD EPYC), summing to 3.6 min.", "r²SCAN+rVV10 single point, 8 runs: from 17 s (12 atoms, 588 k-points) to 1.8 min (48 atoms, 28 k-points, cell with vacuum) on 16 vCPUs (AMD EPYC), summing to 6.8 min.", "r²SCAN+rVV10 single point with band energies, 2 runs (cell with vacuum): 88 s (36 atoms, 40 k-points, bands at 18 k-points) and 2.4 min (48 atoms, 28 k-points, bands at 14 k-points) on 16 vCPUs (AMD EPYC).", "Together these used 5.6 vCPU-hours.", "These runs were for 4 cuts of its faces together."]}}